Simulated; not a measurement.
{"formula": "KFe2PdCl8", "space_group": "C2/m", "property": "band gap", "method": {"name": "HSE06, without phonons or spin–orbit coupling", "program": "dft", "known_error": "In our tests on 44 magnetic insulators of 3d metals, HSE06 missed the measured gap, mostly an edge of absorption, by 0.7 eV on average, and was usually too wide."}, "notes": ["Whether the gap is direct is judged in the zone of the magnetic cell, which is twice as large as the crystal's primitive cell and folds its bands.", "The remaining notes are on the crystal's structure and ground state.", "r²SCAN+U+rVV10 can choose the wrong magnetic order, or give one to a crystal that really has none."], "values": {"band_gap_eV": 1.66, "gap_type": "indirect", "least_direct_gap_eV": 1.7, "sizes_of_the_largest_moments_within_atomic_spheres_μB": {"Fe": 3.89, "Pd": 0.6, "Cl": 0.15}}, "structure": {"cell": {"a": 12.666, "b": 6.679, "c": 7.989, "beta": 111.27}, "sites": [["K", "2a", 0, 0, 0], ["Fe", "4i", 0.1935, 0, 0.6619], ["Pd", "2d", 0, 0.5, 0.5], ["Cl", "4i", 0.1841, 0, 0.3828], ["Cl", "4i", 0.3699, 0, 0.8464], ["Cl", "8j", 0.0983, 0.2543, 0.7262]], "relaxed_in": "r²SCAN+U+rVV10 (U = 2.5 eV on Fe)", "starting_structure": "a calculated one from the Alexandria database"}, "ground_state": {"method": "r²SCAN+U+rVV10", "program": "dft", "energy_above_hull_meV_per_atom": 102, "band_gap_eV": 0.93, "magnetic_order": "antiferromagnetic"}, "run_times": {"this_property": ["HSE06 single point with band energies (24 atoms, 12 k-points, bands at 4 k-points, spin-polarised): 2.8 min on 16 vCPUs (Intel Xeon)."]}}